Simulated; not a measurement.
{"formula": "FeBO3", "space_group": "R-3c", "property": "relaxed structure and ground state", "method": {"name": "revPBE", "program": "dft", "in_general": "The crystal is relaxed with density functional theory in a plane-wave PAW code, using revPBE, a GGA functional, with spin. DFT starts from a learned potential's guess (PET-MAD or PET-OMat) where that lies near the starting structure, and from the starting structure too where the guess goes far. A few collinear magnetic orders are tried wherever a moment survives, and the relaxation keeps the starting symmetry unless such an order lowers it. All this is at 0 K, for perfectly ordered crystals, without zero-point energy, spin–orbit coupling, a Hubbard U or long-range dispersion forces."}, "values": {"volume_Å3_per_atom": 9.41, "density_g_per_cm3": 4.05, "formation_energy_eV_per_atom": -1.651, "band_gap_eV": 0.9, "least_direct_gap_eV": 0.9, "magnetic_order": "antiferromagnetic", "net_spin_moment_μB_per_formula_unit": 0.0, "largest_atomic_spin_moment_μB": 3.77}, "structure": {"cell": {"a": 4.688, "c": 14.832}, "sites": [["Fe", "6b", 0, 0, 0], ["B", "6a", 0, 0, 0.25], ["O", "18e", 0.2968, 0, 0.25]], "relaxed_in": "revPBE", "starting_structure": "a measured one from the Crystallography Open Database", "before_relaxation": {"space_group": "R-3c", "cell": {"a": 4.626, "c": 14.493}, "sites": [["Fe", "6b", 0, 0, 0], ["B", "6a", 0, 0, 0.25], ["O", "18e", 0.2981, 0, 0.25]]}}, "measured": ["Measured at an unlisted temperature: a = 4.626 Å and c = 14.493 Å (Diehl, Solid State Communications, 1975; COD 1511131). The relaxed volume is 5.1% larger. In the measured cell, the relaxed fractional coordinates put every atom within 0.01 Å of its measured place."], "notes_on_the_results": {"notes": ["Relaxed FeBO₃: space group R-3c, 10 atoms in the primitive cell, 9.41 Å³ per atom, 4.05 g/cm³", "Neighbours: Fe has 6 O at 2.07 Å [FeO₆ octahedron]. B has 3 O at 1.39 Å. O has 1 B at 1.39 Å and 2 Fe at 2.07 Å. The shortest Fe–Fe distance is 3.67 Å.", "Formation energy: −1.651 eV per atom, from ferromagnetic bcc Fe (space group Im-3m), α-rhombohedral B (space group R-3m) and O₂ molecules.", "Magnetism: antiferromagnetic, with no net moment. Spins are opposed in all of the Fe–Fe pairs at 3.67 Å and in none at 4.69 Å. The spins form alternating (001) layers, 2.5 Å apart. The moments within atomic spheres, whose radii are about 0.4 of each atom's shortest bond and so grow with it, are Fe ±3.77 μB.", "This is the lowest state found from seven collinear starts. On the structure relaxed from parallel spins, rougher runs with fewer k-points give the states these energies in meV per Fe, by the share of Fe–Fe pairs that are opposed: this order (all at 3.69 Å and none at 4.72 Å), −220; 2/3 at 3.69 Å and 2/3 at 4.72 Å, −154; half at 3.69 Å and 2/3 at 4.72 Å, −137; half at 3.69 Å and none at 4.72 Å, −125; parallel, 0. With each relaxed and with the full k-points, this state lies 228 meV per Fe below parallel spins. The list leaves out further states, from −106 up. In the list, the state at 0 is a metal.", "Band gap (revPBE): 0.90 eV, direct, at the zone-boundary point k = (0.5, 0, 0.5). Here k is in the reciprocal axes of the conventional cell."]}, "run_times": {"this_calculation": ["revPBE single point, 10 runs: from 5 s (10 atoms, 100 k-points, spin-polarised) to 24 s (10 atoms, 11×11×11 k-mesh, spin-polarised) on 4 vCPUs, summing to 1.9 min.", "revPBE relaxation, 2 runs (10 atoms, spin-polarised, 6 steps): 5 s (200 k-points) and 9 s (448 k-points) on 16 vCPUs (AMD EPYC).", "revPBE single point with band energies (10 atoms, 448 k-points, bands at 271 k-points, spin-polarised): 6 s on 16 vCPUs (AMD EPYC).", "revPBE single point with band energies (10 atoms, 448 k-points, bands at 9 k-points, spin-polarised): 7 s on 4 vCPUs (Intel Xeon).", "Together these used 13 vCPU-minutes."]}}